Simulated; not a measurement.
{"formula": "Bi3Sb2Te2", "space_group": "C2/m", "property": "Mössbauer parameters", "of": {"nucleus": "121Sb"}, "method": {"name": "r²SCAN+rVV10", "program": "dft", "known_error": "In our tests its isomer shifts missed 16 measured ones by 0.5 mm/s on average, and its quadrupole couplings missed 83 measured ones of various elements, three of them Sb's, by 10% in the median."}, "notes": ["The parameters are for atoms at rest. Velocities are for the γ ray of 37.13 keV. The coupling is eQVzz, for the ground level's tabulated quadrupole moment Q of −543 mb (Stone, IAEA, INDC(NDS)-0833, 2021).", "The isomer shift is against InSb, from the density at the nucleus by a straight line that is fitted to the measured shifts of 16 sites. In our tests that line put InSb itself at +0.47 mm/s, and not at zero. How well it ranks similar crystals hasn't been tested.", "Spin–orbit coupling is left out, which can move the gradients at and beside Bi, Sb and Te. In our tests it moved some heavy elements' by next to nothing, and Bi's in Bi₂Se₃ by over half."], "structure": {"cell": {"a": 15.59, "b": 4.449, "c": 7.494, "beta": 110.45}, "sites": [["Bi", "2a", 0, 0, 0], ["Bi", "4i", 0.3013, 0, 0.334], ["Sb", "4i", 0.0805, 0, 0.4476], ["Te", "4i", 0.3555, 0, 0.9791]], "relaxed_in": "r²SCAN+rVV10", "starting_structure": "a calculated one from the Alexandria database"}, "values": {"sites": {"Sb": {"isomer_shift_mm_per_s": -1.57, "quadrupole_coupling_mm_per_s": -5.28, "Vzz_1e21_V_per_m2": 12.0, "asymmetry": 0.38, "Vzz_axis": "towards a neighbouring Sb"}}}, "ground_state": {"method": "r²SCAN+rVV10", "program": "dft", "energy_above_hull_meV_per_atom": 100, "magnetic_order": "none"}, "notes_on_the_results": {"notes": ["By Löwdin's projections, Sb's valence shell holds 1.73 s and 3.33 p electrons, of which the p orbital along the axis of Vzz holds 1.03 electrons, and the two across it 1.15 each on average. These counts move charge from anions to cations, so they compare only between sites with like neighbours, and to about 0.03 electron. In our tests an imbalance of under 0.2 electron followed the gradient poorly. In a few test crystals an s electron was worth about −19 mm/s of shift, and a p electron +1.", "The remaining notes are on the crystal's structure and ground state.", "Spin–orbit coupling takes the ground state's density of states at the Fermi level from 0.25 to 0.42 per eV per atom."]}, "run_times": {"this_property": ["r²SCAN+rVV10 single point with electric field gradients, 2 runs (7 atoms): 22 s (972 k-points) and 35 s (1,760 k-points) on 16 vCPUs (AMD EPYC).", "r²SCAN+rVV10 single point (7 atoms, 432 k-points): 20 s on 16 vCPUs (AMD EPYC).", "Together these used 21 vCPU-minutes."]}}